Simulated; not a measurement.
{"formula": "Sr2Ag12Ga5", "space_group": "R-3m", "property": "optical response and colour of a metal", "method": {"name": "r²SCAN", "program": "dft", "known_error": "In our tests on 21 metals, its reflectance near 633 nm missed the measured one by 4 percentage points in the median, but by 19 to 28 in copper, TiN and AuAl₂, and in an earlier test by 38 in VN."}, "notes": ["The spectrum is that of independent particles, without local fields or spin–orbit coupling. The free electrons' damping isn't calculated, but taken as 0.1 eV. The transitions between bands are smeared by 0.1 eV, and their lifetimes, which would smooth peaks and dips, are left out.", "A reflectance is a flat surface's at normal incidence, and the colour is that of its mirror reflection in daylight. They and ε are means over polarisations. The film is free-standing and has that mean ε, and the sunlight is AM1.5G. The sphere is far smaller than the wavelength, and a value for a range is a mean over photon energy.", "r²SCAN puts the filled d bands of Ag too high, so any transitions from them begin too low, in a true metal by some tenths of an eV.", "The lowest plasmon is taken as the first energy at which ε₁ rises through zero with an ε₂ under 2, or under 5 if that zero is sharp. The strongest peak of energy loss can lie far higher. Over 8 eV ε₁ often grazes zero, so the plasmon can be many eV wide, and another zero could have counted. Its energy hasn't been tested against measurement."], "structure": {"cell": {"a": 9.582, "c": 13.886}, "sites": [["Sr", "6c", 0, 0, 0.3419], ["Ag", "18f", 0.2995, 0, 0], ["Ag", "18h", 0.1625, 0.8375, 0.1815], ["Ga", "6c", 0, 0, 0.0919], ["Ga", "9d", 0.5, 0, 0.5]], "relaxed_in": "r²SCAN", "starting_structure": "a calculated one from the Alexandria database"}, "values": {"unscreened_plasma_energy_of_free_electrons_eV": 4.07, "least_unscreened_plasma_energy_over_polarisations_eV": 3.91, "polarisation_of_plasmon_and_onset": "along c", "lowest_plasmon_eV": 9.21, "interband_onset_eV": null, "reflectance_percent": {"450 nm": 64, "550 nm": 75, "633 nm": 77, "650 nm": 78}, "permittivity_at_633_nm": {"ε1": -18, "ε2": 13}, "interband_ε2": {"0.5 eV": 110, "0.75 eV": 106, "1 eV": 65, "1.25 eV": 38, "1.5 eV": 26, "2 eV": 13, "3 eV": 6.5, "5 eV": 4.3}, "plasmonic_quality_−ε1/ε2_at_633_nm": 1.3, "colour_CIELAB": {"L*": 89, "a*": -1, "b*": 8, "C*": 8}, "sunlight_absorbed_by_an_opaque_piece_percent": 25, "daylight_through_a_10_nm_film_percent": 31, "width_of_hyperbolic_range_eV": 0.0, "absorption_of_a_small_sphere_in_water_um2_per_um3": {"400 to 700 nm": 21, "700 to 1350 nm": 2.7}, "mean_interband_ε2_from_800_to_2500_nm": 67}, "ground_state": {"method": "r²SCAN", "program": "dft", "energy_above_hull_meV_per_atom": 52, "magnetic_order": "none"}, "notes_on_the_results": {"notes": ["The free electrons' plasma energy is 4.07 eV (3.9 across c and 4.4 along c). The plasmon is given for light polarised along c, where the crystal conducts best. With the transitions between bands, the lowest plasmon lies at 9.21 eV, where that polarisation's ε₁ rises through zero and ε₂, with the free electrons' part, is 1.5.", "For light polarised along c, the ε₂ of the transitions between bands is already over 1 at 0.3 eV, the lowest energy that is looked at, so no onset is given. A clear window, in which it stays under 1 just above the plasmon, is looked for only where the plasmon lies under 5 eV.", "The absorption of a small sphere of it in water has no strong, clear peak between 0.5 and 5 eV, but rises to 102 μm² per μm³ by 5 eV. The sphere's plasmon needs ε₁ near −3.5 and a small ε₂."]}, "run_times": {"this_property": ["r²SCAN single point with independent-particle optics (19 atoms, 175 k-points, 275 bands, k·p interpolation between the k-points): 6.7 min on 4 vCPUs (Intel Xeon)."]}}